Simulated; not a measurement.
{"formula": "Sr3Ni2Ga3", "space_group": "Cmcm", "property": "Bader charges", "method": {"name": "r²SCAN, with Bader's analysis of the density", "program": "our DFT code", "known_error": "In our tests on over 100 crystals, our DFT code's and VASP's mean charges of an element differed by 0.01 e in the median, and by about 0.3 e at most, in perchlorates, where our DFT code's match a calculation with all the electrons."}, "notes": ["Sites are numbered by element in the order of the structure's list, and are given only where an element's atoms differ by 0.05 e or more.", "A Bader charge is not an oxidation state: in a salt it's usually smaller, and in an alloy it also counts how the atoms share the space.", "Our own script averages the atoms' charges, and gives any maximum of the density on a bond between two like atoms of a non-metal or metalloid to those atoms.", "Electrons between the atoms, as in an electride, count as an atom's unless the density has a maximum there."], "structure": {"cell": {"a": 4.168, "b": 11.65, "c": 15.559}, "sites": [["Sr", "4c", 0, 0.1447, 0.25], ["Sr", "8f", 0, 0.4428, 0.1048], ["Ni", "8f", 0, 0.2646, 0.6085], ["Ga", "4c", 0, 0.8425, 0.25], ["Ga", "8f", 0, 0.1795, 0.0384]], "relaxed_in": "r²SCAN", "starting_structure": "a guess, made by putting other elements into a known structure and scaling its cell"}, "values": {"mean_charges_e": {"Sr": 1.28, "Ni": -0.87, "Ga": -0.69}, "charges_of_unlike_sites_e": {"Ga1": -1.12, "Ga2": -0.48}, "mean_basin_volumes_Å3": {"Sr": 21.0, "Ni": 21.5, "Ga": 27.6}}, "ground_state": {"method": "r²SCAN", "program": "our DFT code", "energy_above_hull_meV_per_atom": 74, "magnetic_order": "none"}, "notes_on_the_results": {"notes": ["The remaining notes are on the crystal's structure and ground state.", "Another structure of this formula, one from Alexandria in space group C2/m, lies 25 meV per atom below the crystal."]}, "run_times": {"this_property": ["Our DFT code, r²SCAN single point with Bader charges (16 atoms, 288 k-points): 76 s on 16 vCPUs (Intel Xeon)."]}}